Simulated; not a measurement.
{"material": "amorphous SiO₂/largely crystalline HfO₂ with an oxide layer of 75% Sr and 25% Li", "family": "dipole layers between amorphous silica and largely crystalline hafnia", "design": {"dopant": "Sr", "codopant": "Li", "share": 25}, "added_cations_1e14_per_cm2": {"Li": 1.81, "Sr": 5.44}, "method": "Learned potentials made this structure. NEP89 quenched the two films, and PET-MAD relaxed them, and then, with every mass set to 25 u, melted the middle of the stack at 5000 K, held it at 3200 K for 4.5 ps, cooled it to 1400 K in 9 ps and then to 100 K, and relaxed it. r²SCAN at 500 eV (PAW, Γ point, dipole correction) then relaxed it for up to 12 steps, towards 0.12 eV/Å. Atoms tagged 0 stayed where the potentials put them, and those tagged 2 moved as one body. The undoped stacks' and crystalline oxides' values were calculated beforehand in the DFT code, with the same PAW files. A threshold shift is the vacuum step of a blank, which is the same stack with a layer of HfO₂, less this stack's.", "check_against_measurements": "This method missed its check: for six elements, differences between mean shifts were 0.32 V off, where 0.25 was allowed and predicting no change gives 0.44. That supports a large change's direction, and not its size. The other quantities are unchecked. No measured shift was compared for Li. Measured with Sr alone, in other stacks: the most negative of five caps of unknown dose (Kirsch et al., Applied Physics Letters, 2008), whose shifts were 0.25 to 0.6 V in size (Sivasubramani et al., VLSI Symposium 2007).", "limits": "There is no silicon channel, gate metal or fixed charge, and the layer was put at the interface by hand. The potentials have no explicit long-range electrostatics. PET-MAD's energies favour large dipoles more than r²SCAN's do, so it probably exaggerates differences between layers. The slab's free faces can set its gap. The melt's height is fixed by an assumed volume for each oxide, which the added thickness mostly repeats.", "note": "This is one small glass. Its step scatters from glass to glass by 0.6 to 1.2 V, depending on the layer, so only the mean of many is a prediction. A state's shares are as the DFT code divides it among the atoms, and another division would give other shares.", "zero_of_the_shifts": "The blank only adds HfO₂ to HfO₂, which should shift nothing, yet its vacuum step lies 0.26 ± 0.05 V from that of the stack with no layer, for an unknown cause. So the zero of these shifts is unsure by about that much, and those from the blank were mostly more negative than the measured ones.", "threshold_shift_of_all_cells_V": {"mean": -1.219, "standard_error": 0.075, "cells": 128, "mean_from_the_stack_with_no_layer": -0.954}, "r2SCAN": {"vacuum_step_hafnia_less_silica_eV": 0.513, "slab_gap_eV": 3.592, "highest_filled_state_shares": {"O": 0.94, "Si": 0.0, "Hf": 0.05, "Sr": 0.0, "Li": 0.0}, "lowest_empty_state_shares": {"O": 0.7, "Si": 0.22, "Hf": 0.02, "Sr": 0.06, "Li": 0.01}, "threshold_shift_V": -2.188, "largest_force_left_eV_per_angstrom": 0.732, "dopants": {"Li": {"effective_coordination_number": 3.36, "oxygen_bond_angstrom": 1.95, "share_of_its_oxygens_on_Si": 0.43, "share_of_its_oxygens_on_Hf": 0.71}, "Sr": {"effective_coordination_number": 5.37, "oxygen_bond_angstrom": 2.524, "share_of_its_oxygens_on_Si": 0.48, "share_of_its_oxygens_on_Hf": 0.6}}, "Si_O_Si_bridges": 44, "oxygens_on_one_Si": 8, "O_O_bonds": 0}, "structure_from_the_learned_potentials": {"cell_angstrom": [10.5, 10.5, 29.0], "elements": "O O O Si O O O Si Si Si O O O O Si O O O O O O O O O O Si Si O O O Si Si O Si O O Si O O O Si Si Si O Si O O Si O O O O O O O O Si O Si O O Si Si O Si O Si Si O Si O O O Hf O O Hf O O Hf O O O Hf O O Hf Hf Hf O O Hf Hf O O O Hf Hf O O O O O O O Hf O Hf Hf Hf O O O O O O O Hf O O Hf O O Hf O Hf O O O Hf Hf O Hf O O O O O O O O Hf Hf O O O Sr Sr Sr O Li Sr Sr O O Li O O Sr", "tags": "100111011010110110000010100110101110001000001010011100100010110000110111221221111112122221112211212222122111121212221111221121111111212112222121111111111111111", "positions_angstrom": [[8.629, 9.324, 11.878], [8.244, 7.063, 5.297], [1.873, 1.411, 7.116], [3.124, 2.735, 13.919], [1.646, 2.795, 13.095], [2.162, 6.376, 10.363], [1.326, 9.439, 7.385], [6.355, 6.183, 10.772], [9.67, 2.603, 9.752], [7.905, 9.722, 8.592], [6.821, 2.873, 13.031], [9.821, 8.393, 6.575], [6.937, 7.541, 11.397], [10.24, 0.912, 12.752], [4.308, 3.884, 6.505], [2.182, 0.682, 11.773], [5.565, 2.979, 10.486], [9.495, 9.501, 8.922], [7.973, 9.884, 5.382], [5.726, 4.216, 5.782], [7.394, 2.097, 5.649], [3.8, 10.243, 7.61], [6.247, 5.036, 11.975], [7.485, 3.846, 7.698], [7.352, 5.798, 9.544], [7.238, 3.66, 6.086], [0.405, 1.994, 6.865], [0.485, 2.542, 10.754], [4.827, 6.332, 10.265], [1.698, 5.361, 7.852], [2.679, 7.4, 13.278], [2.68, 9.256, 8.233], [3.366, 4.193, 10.525], [2.096, 9.628, 11.344], [8.45, 1.824, 10.306], [7.784, 0.582, 7.711], [1.443, 4.853, 6.321], [3.001, 4.612, 5.811], [4.262, 3.258, 12.846], [8.394, 4.509, 5.307], [8.338, 4.94, 8.556], [3.43, 1.327, 7.506], [1.965, 6.646, 8.791], [0.536, 7.417, 8.848], [7.064, 9.192, 11.462], [4.382, 4.26, 8.109], [9.401, 4.263, 9.588], [0.031, 8.687, 7.978], [7.431, 8.528, 7.554], [2.394, 9.604, 9.771], [3.027, 8.614, 12.149], [6.058, 9.974, 12.347], [0.649, 3.451, 6.229], [0.347, 5.81, 5.518], [6.973, 9.766, 9.898], [4.195, 2.248, 6.418], [9.213, 5.822, 5.833], [9.158, 5.789, 7.46], [5.675, 3.438, 12.092], [9.852, 1.128, 5.985], [1.178, 6.823, 13.262], [0.978, 1.747, 12.059], [8.248, 0.815, 6.158], [3.086, 7.684, 8.172], [8.273, 8.459, 6.138], [10.147, 2.132, 8.261], [3.511, 5.741, 11.034], [4.28, 3.353, 9.483], [3.798, 1.894, 8.978], [9.945, 9.793, 12.703], [0.562, 9.155, 11.661], [3.548, 6.116, 12.586], [9.307, 1.014, 21.427], [5.384, 9.851, 22.128], [7.395, 2.276, 16.654], [4.11, 2.708, 23.326], [5.583, 6.172, 21.815], [2.618, 6.962, 17.583], [9.565, 8.051, 20.823], [0.949, 6.11, 18.178], [0.072, 7.818, 17.399], [5.076, 7.598, 17.405], [7.78, 10.328, 18.672], [3.003, 7.734, 23.072], [2.771, 3.866, 15.041], [1.215, 4.384, 21.633], [5.477, 2.638, 21.785], [7.937, 0.972, 22.964], [0.545, 6.381, 21.615], [5.418, 2.245, 19.601], [7.472, 4.629, 18.161], [8.203, 5.193, 19.89], [2.763, 4.387, 22.935], [3.564, 9.689, 23.521], [8.994, 3.824, 21.123], [7.406, 6.738, 20.815], [0.144, 2.583, 21.892], [0.407, 1.49, 18.394], [6.182, 8.12, 22.617], [7.032, 5.959, 23.313], [3.969, 4.292, 21.29], [6.497, 4.357, 21.408], [4.612, 4.14, 17.212], [8.897, 9.493, 22.926], [1.308, 8.329, 22.163], [7.582, 4.536, 14.061], [8.969, 3.42, 14.858], [4.098, 0.515, 19.213], [5.767, 5.658, 17.527], [8.158, 7.593, 22.487], [5.273, 9.43, 19.854], [9.306, 2.642, 23.445], [0.353, 2.651, 16.71], [1.632, 2.717, 23.498], [1.733, 6.143, 23.376], [1.287, 0.726, 21.957], [9.023, 2.421, 18.645], [6.352, 9.114, 17.669], [6.92, 9.421, 15.792], [1.944, 4.347, 18.187], [10.394, 9.822, 21.364], [4.036, 7.762, 21.414], [7.862, 7.771, 17.925], [2.899, 3.231, 16.976], [6.32, 0.029, 23.703], [3.671, 7.591, 19.23], [2.604, 1.491, 17.974], [0.941, 2.42, 20.016], [10.042, 10.432, 17.091], [9.418, 9.05, 18.426], [9.035, 3.599, 16.92], [5.2, 6.12, 19.488], [8.069, 4.285, 22.811], [10.045, 5.755, 19.692], [6.6, 0.91, 21.399], [2.968, 9.426, 18.707], [6.882, 5.51, 15.63], [6.83, 2.724, 23.294], [9.462, 6.018, 22.823], [3.986, 0.912, 21.45], [4.188, 6.0, 23.334], [7.026, 1.676, 18.482], [2.862, 1.108, 23.096], [1.921, 6.677, 20.016], [10.077, 5.328, 16.704], [8.881, 5.801, 13.387], [10.022, 6.799, 11.505], [8.64, 0.729, 15.217], [0.554, 4.754, 14.474], [3.467, 1.37, 14.645], [2.312, 3.955, 20.047], [8.692, 7.424, 15.565], [1.922, 9.058, 16.509], [0.28, 10.151, 19.476], [5.39, 0.492, 17.659], [6.775, 1.355, 10.263], [3.213, 8.053, 14.622], [9.86, 9.246, 14.179], [4.888, 9.907, 14.367]]}, "structure_after_r2SCAN": {"cell_angstrom": [10.5, 10.5, 29.0], "elements": "O O O Si O O O Si Si Si O O O O Si O O O O O O O O O O Si Si O O O Si Si O Si O O Si O O O Si Si Si O Si O O Si O O O O O O O O Si O Si O O Si Si O Si O Si Si O Si O O O Hf O O Hf O O Hf O O O Hf O O Hf Hf Hf O O Hf Hf O O O Hf Hf O O O O O O O Hf O Hf Hf Hf O O O O O O O Hf O O Hf O O Hf O Hf O O O Hf Hf O Hf O O O O O O O O Hf Hf O O O Sr Sr Sr O Li Sr Sr O O Li O O Sr", "tags": "100111011010110110000010100110101110001000001010011100100010110000110111221221111112122221112211212222122111121212221111221121111111212112222121111111111111111", "positions_angstrom": [[8.86, 9.118, 11.613], [8.244, 7.063, 5.297], [1.873, 1.411, 7.116], [3.315, 2.806, 13.866], [1.829, 2.725, 13.08], [2.21, 6.365, 10.354], [1.326, 9.439, 7.385], [6.402, 6.218, 10.763], [9.758, 2.581, 9.786], [7.905, 9.722, 8.592], [6.994, 2.77, 12.721], [9.821, 8.393, 6.575], [6.822, 7.573, 11.505], [10.396, 0.817, 12.648], [4.308, 3.884, 6.505], [2.373, 0.659, 11.788], [5.656, 3.098, 10.363], [9.495, 9.501, 8.922], [7.973, 9.884, 5.382], [5.726, 4.216, 5.782], [7.394, 2.097, 5.649], [3.8, 10.243, 7.61], [6.372, 5.055, 11.948], [7.485, 3.846, 7.698], [7.438, 5.887, 9.548], [7.238, 3.66, 6.086], [0.405, 1.994, 6.865], [0.638, 2.541, 10.731], [4.892, 6.263, 10.181], [1.698, 5.361, 7.852], [2.986, 7.446, 13.243], [2.68, 9.256, 8.233], [3.366, 4.169, 10.511], [2.301, 9.617, 11.318], [8.641, 1.729, 10.424], [7.784, 0.582, 7.711], [1.443, 4.853, 6.321], [3.001, 4.612, 5.811], [4.428, 3.204, 12.748], [8.394, 4.509, 5.307], [8.338, 4.94, 8.556], [3.43, 1.327, 7.506], [1.965, 6.646, 8.791], [0.536, 7.417, 8.848], [7.228, 9.165, 11.453], [4.382, 4.26, 8.109], [9.385, 4.22, 9.587], [0.031, 8.687, 7.978], [7.431, 8.528, 7.554], [2.48, 9.674, 9.741], [3.273, 8.577, 12.013], [6.571, 10.18, 12.469], [0.649, 3.451, 6.229], [0.347, 5.81, 5.518], [6.991, 9.648, 9.898], [4.195, 2.248, 6.418], [9.213, 5.822, 5.833], [9.158, 5.789, 7.46], [5.792, 3.482, 11.95], [9.852, 1.128, 5.985], [1.468, 6.909, 13.331], [1.14, 1.706, 12.018], [8.248, 0.815, 6.158], [3.086, 7.684, 8.172], [8.273, 8.459, 6.138], [10.147, 2.132, 8.261], [3.58, 5.717, 10.985], [4.306, 3.345, 9.466], [3.798, 1.894, 8.978], [10.089, 9.698, 12.52], [0.786, 9.105, 11.574], [3.73, 6.099, 12.527], [9.769, 0.737, 21.23], [5.846, 9.573, 21.93], [7.725, 2.03, 16.418], [4.572, 2.431, 23.128], [6.045, 5.894, 21.618], [3.018, 6.678, 17.396], [9.975, 7.842, 20.522], [1.363, 5.783, 18.0], [0.458, 7.511, 17.279], [5.47, 7.328, 17.25], [8.226, 10.092, 18.469], [3.465, 7.456, 22.874], [3.019, 3.984, 14.926], [1.677, 4.107, 21.435], [5.939, 2.361, 21.588], [8.399, 0.694, 22.766], [1.008, 6.103, 21.418], [5.827, 1.955, 19.392], [7.841, 4.361, 17.96], [8.632, 4.879, 19.69], [3.225, 4.11, 22.737], [4.026, 9.411, 23.323], [9.454, 3.538, 20.932], [7.884, 6.434, 20.622], [0.607, 2.305, 21.695], [0.79, 1.234, 18.197], [6.644, 7.842, 22.419], [7.494, 5.681, 23.115], [4.431, 4.014, 21.092], [6.959, 4.079, 21.211], [5.034, 3.821, 17.002], [9.359, 9.215, 22.728], [1.771, 8.052, 21.965], [7.864, 4.378, 13.869], [9.256, 3.277, 14.61], [4.484, 0.257, 19.028], [6.14, 5.375, 17.366], [8.62, 7.316, 22.289], [5.748, 9.179, 19.606], [9.768, 2.364, 23.247], [0.6, 2.293, 16.426], [2.094, 2.44, 23.3], [2.195, 5.865, 23.179], [1.749, 0.448, 21.759], [9.377, 2.188, 18.432], [6.759, 8.821, 17.637], [7.346, 9.167, 15.732], [2.298, 3.991, 17.896], [10.856, 9.544, 21.166], [4.499, 7.484, 21.216], [8.258, 7.478, 17.838], [3.349, 2.904, 16.695], [6.783, -0.249, 23.505], [4.082, 7.284, 19.053], [2.976, 1.184, 17.763], [1.366, 2.16, 19.796], [10.493, 10.085, 16.947], [9.838, 8.721, 18.353], [9.384, 3.343, 16.694], [5.628, 5.823, 19.306], [8.531, 4.007, 22.613], [10.472, 5.472, 19.516], [7.062, 0.632, 21.201], [3.38, 9.128, 18.627], [7.201, 5.307, 15.434], [7.293, 2.446, 23.096], [9.924, 5.74, 22.625], [4.449, 0.634, 21.252], [4.65, 5.722, 23.137], [7.409, 1.413, 18.255], [3.324, 0.83, 22.898], [2.371, 6.342, 19.819], [10.416, 5.068, 16.544], [9.132, 5.686, 13.234], [10.294, 6.799, 11.529], [9.156, 0.471, 15.212], [0.811, 4.729, 14.352], [3.703, 1.573, 14.828], [2.738, 3.657, 19.811], [8.98, 7.259, 15.45], [2.288, 8.825, 16.474], [0.729, 9.921, 19.285], [5.738, 0.203, 17.418], [7.294, 1.347, 11.629], [3.649, 8.158, 14.5], [9.974, 9.06, 13.945], [5.369, 10.045, 14.643]]}, "run_times": ["melt and quench of 2 cells with the learned potential PET-MAD, 64 runs (159 atoms): 2,457 to 6,247 s each on 4 vCPUs (AMD EPYC, Intel Xeon).", "r²SCAN relaxation, 128 runs (159 atoms): 148 to 805 s each on 16 vCPUs (AMD EPYC, Intel Xeon).", "HSE06 single point, 4 runs (159 atoms): 485 to 818 s each on 16 vCPUs (AMD EPYC, Intel Xeon)."]}